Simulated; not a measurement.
{"formula": "K2MgPuSe4", "space_group": "P2/m", "property": "electric field gradients and quadrupole couplings", "method": {"name": "r²SCAN+rVV10", "program": "dft", "known_error": "In our tests on 74 crystals, none a known magnet or with a U, 83 quadrupole couplings lay typically 10% from the measured ones, but small ones can be far off, and in four salts with nearly degenerate d orbitals Fe's Mössbauer splittings were mostly 1.6 to 3 times too large."}, "notes": ["The gradients are for atoms at rest. Vzz is the tensor's principal value of largest size. A coupling is the size of eQVzz/h, for the isotope's tabulated quadrupole moment Q (Stone, IAEA, INDC(NDS)-0833, 2021). A site's number counts its element's sites in the structure's order.", "Spin–orbit coupling is left out, which can move the gradients at and beside Pu. In our tests it moved some heavy elements' by next to nothing, and Bi's in Bi₂Se₃ by over half.", "The gradients are those of the magnetic state, whose order, uneven filling of the orbitals or slight distortion can give a site a gradient or an asymmetry that the structure's symmetry forbids. Where it makes a site's atoms differ, the largest is given. An NQR line leaves out the hyperfine field of that order, which would split it.", "The remaining notes are on the crystal's structure and ground state.", "A partly filled 5f shell has several states in r²SCAN, and a calculation can end in one that is up to 0.1 eV per atom above the lowest, with another gap and another ranking of the magnetic orders.", "r²SCAN puts the filled 5f levels of plutonium too high and the empty ones too low, so the real gap may be much wider than r²SCAN's.", "r²SCAN+rVV10 can choose the wrong magnetic order, or give one to a crystal that really has none."], "caution": "Some of these results are doubtful; see the notes after them.", "structure": {"cell": {"a": 7.002, "b": 4.175, "c": 7.911, "beta": 107.72}, "sites": [["K", "1a", 0, 0, 0], ["K", "1e", 0.5, 0.5, 0], ["Mg", "1f", 0, 0.5, 0.5], ["Pu", "1g", 0.5, 0, 0.5], ["Se", "2m", 0.2327, 0, 0.6996], ["Se", "2n", 0.2611, 0.5, 0.2955]], "relaxed_in": "r²SCAN+rVV10", "starting_structure": "a calculated one from the Alexandria database"}, "values": {"sites": {"K1": {"Vzz_1e21_V_per_m2": -1.78, "asymmetry": 0.07, "isotope": "39K", "quadrupole_coupling_size_MHz": 2.6, "highest_NQR_line_MHz": 1.3}, "K2": {"Vzz_1e21_V_per_m2": -1.7, "asymmetry": 0.32, "isotope": "39K", "quadrupole_coupling_size_MHz": 2.47, "highest_NQR_line_MHz": 1.26}, "Mg": {"Vzz_1e21_V_per_m2": 0.166, "asymmetry": 0.81, "Vzz_axis": "at 85° to its shortest bond (to Se)", "isotope": "25Mg", "quadrupole_coupling_size_MHz": 0.798, "highest_NQR_line_MHz": 0.218}, "Pu": {"Vzz_1e21_V_per_m2": null}, "Se1": {"Vzz_1e21_V_per_m2": 3.88, "asymmetry": 0.64}, "Se2": {"Vzz_1e21_V_per_m2": 2.39, "asymmetry": 0.59}}}, "ground_state": {"method": "r²SCAN+rVV10", "program": "dft", "energy_above_hull_meV_per_atom": 15, "magnetic_order": "antiferromagnetic"}, "notes_on_the_results": {"notes": ["In 10²¹ V/m², Vzz comes out as +11.3 (asymmetry 0.37) at Pu. That isn't given as a value, since the f shell may be partly filled, and this calculation can't be relied on for which of its orbitals are filled.", "Where the asymmetry is near 1, Vzz's sign and axis say little.", "The remaining notes are on the crystal's structure and ground state.", "The ground state's moments on plutonium are the spins alone, without the orbital moments that spin–orbit coupling brings. The real moments on plutonium, and their order, may be quite different, or they may vanish."]}, "run_times": {"this_property": ["r²SCAN+rVV10 single point with electric field gradients (16 atoms, 90 k-points, spin-polarised): 95 s on 16 vCPUs (Intel Xeon)."]}}